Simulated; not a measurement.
{"material": "amorphous Si₈₇Y₁₃ oxide", "family": "silicate glasses and oxynitrides", "design": {"base": "Si", "second": "Y", "second_percent": 13, "third": null, "third_percent": 0, "fourth": null, "fourth_percent": 0, "nitrogen": 0}, "nominal_atomic_percent": {"O": 65.93, "Si": 29.64, "Y": 4.43}, "method": "One cell of this glass, which learned potentials quenched from the melt and DFT then relaxed. One cell's values scatter about the glass's. Springs kept the hot anions from pairing. So fast a quench leaves more disorder than a real glass has, and the composition may really crystallise or unmix. VASP then calculated the cells in r²SCAN+rVV10 at one k-point, without spin. A cell counts as relaxed if no force is over 0.15 eV/Å. A learned potential proposes how the ions follow a strain or a field, and directions in which it slides are pinned. That can leave one cell's modulus a fifth too high. The moduli are Voigt's averages, an upper bound. Neighbours are counted within 1.32 times the cation's usual distance to its three nearest anions, and their means are over the cations. The mean bond length averages each kind of bond's median. The formation energy is from the elements' crystals and molecules, whose runs had their own cutoff and k-meshes, with no correction. The electrons' responses are plain r²SCAN's. The spectrum is of independent electrons on a finer mesh, with the empty bands raised by HSE06's shift. Tauc's line is fitted where α is 30,000 to 200,000 per cm, and no gap is given where it ends well below the cells' lowest transitions. The index is at 633 nm, from ε∞ in a finite field, with that spectrum's dispersion.", "check_against_measurements": {"summary": "Against measurements on dense films and bulk glasses of oxides and oxynitrides, this method's mean error, and its root-mean-square error in a change, were: density 1% low and 5% (45 cases); Young's modulus 18% low and 21% (29 cases); index 1% high and 3% (34 cases); dielectric constant κ 3% low and 37% (76 cases); Tauc gap 13% low and 23% (31 cases, and 1 with no value). Over amorphous materials of all sorts, they were 1% high and 2% for 50 bond lengths, and 1% high and 13% for 53 coordination numbers. No formation energy or thermal conductivity was compared.", "properties": {"density": {"bar": "met", "least_change_taken_as_resolved": "12%"}, "Young's modulus": {"bar": "missed, with an error in a change of 21% (23% among films), against a bar of 11% and 64% for predicting no change", "least_change_taken_as_resolved": "26%"}, "refractive index": {"bar": "missed, with an error in a change of 4.1% among films, against a bar of 3.5% and 19% for predicting no change", "least_change_taken_as_resolved": "7%"}, "dielectric constant κ": {"bar": "missed, with an error in a change of 37% (45% among films), against a bar of 15% and 90% for predicting no change", "least_change_taken_as_resolved": "57%"}, "Tauc gap": {"bar": "missed, with an error in a change of 23%, against a bar of 9% and 39% for predicting no change", "least_change_taken_as_resolved": "26%"}, "mean bond length": {"bar": "missed, with an error in a change of 2.7% among films, against a bar of 2% and 22% for predicting no change", "least_change_taken_as_resolved": "4%"}, "mean coordination number": {"bar": "missed, with an error in a change of 13% (15% among films), against a bar of 10% and 69% for predicting no change", "least_change_taken_as_resolved": "17%"}}}, "atoms_in_the_cell": {"O": 66, "Si": 30, "Y": 4}, "density_g_per_cm3": 2.419, "youngs_modulus_gpa": 52.189, "mean_coordination": 4.206, "mean_bond_length_angstrom": 1.726, "formation_energy_ev_per_atom": -3.032, "bulk_modulus_gpa": 24.548, "shear_modulus_gpa": 22.777, "failures": [], "structure_from_the_learned_potential": {"cubic_cell_side_angstrom": 11.616, "positions_angstrom": {"O": [[9.11, 6.126, 1.658], [3.522, 9.285, 5.544], [1.977, 10.889, 7.126], [0.632, 0.264, 9.165], [7.39, 2.584, 8.344], [1.937, 5.408, 1.679], [11.347, 3.051, 4.88], [7.267, 10.953, 1.858], [2.924, 3.777, 6.019], [6.705, 6.958, 2.181], [8.73, 6.819, 4.038], [1.859, 7.627, 3.142], [0.875, 8.038, 11.335], [6.918, 1.848, 1.125], [7.612, 4.245, 3.834], [1.259, 1.322, 0.036], [8.667, 8.713, 2.222], [11.415, 10.307, 4.569], [0.072, 1.239, 6.776], [3.061, 8.494, 7.933], [1.933, 9.654, 1.543], [4.99, 0.772, 2.367], [1.042, 5.68, 6.821], [10.667, 4.883, 10.79], [11.187, 3.723, 7.423], [5.793, 6.362, 11.316], [4.844, 3.808, 4.165], [9.182, 3.244, 1.463], [2.247, 2.78, 3.704], [7.901, 7.267, 6.424], [9.214, 2.63, 6.401], [10.123, 5.7, 5.873], [6.609, 3.235, 6.016], [4.099, 1.499, 4.949], [0.125, 10.535, 11.396], [9.686, 0.707, 4.724], [5.938, 8.309, 4.829], [4.186, 6.377, 9.078], [6.054, 5.734, 5.397], [7.52, 0.741, 6.274], [5.205, 10.827, 4.407], [3.551, 5.104, 11.156], [7.917, 3.095, 10.785], [3.322, 7.493, 0.938], [8.08, 10.391, 4.289], [1.082, 8.642, 6.164], [0.004, 3.391, 2.38], [9.897, 10.996, 2.502], [9.428, 7.087, 10.551], [11.354, 6.112, 2.813], [3.454, 6.316, 6.478], [1.887, 5.426, 4.39], [10.139, 8.348, 5.741], [6.846, 4.463, 1.118], [2.818, 11.524, 3.197], [5.813, 4.339, 9.638], [8.394, 4.969, 9.118], [11.045, 10.394, 7.2], [10.609, 6.112, 8.412], [2.677, 10.369, 10.97], [10.457, 1.254, 10.845], [0.285, 0.975, 3.33], [4.139, 8.931, 2.98], [5.518, 7.613, 7.277], [7.27, 1.196, 3.698], [4.597, 5.478, 1.893]], "Si": [[6.633, 0.787, 2.264], [2.33, 5.304, 5.94], [8.267, 7.173, 2.505], [4.025, 7.202, 7.718], [11.304, 9.419, 5.919], [8.088, 0.331, 4.817], [11.134, 5.311, 7.145], [6.039, 5.831, 1.235], [4.709, 9.286, 4.459], [1.415, 9.518, 11.51], [6.323, 4.253, 4.772], [10.831, 2.545, 6.375], [0.643, 2.546, 3.576], [10.766, 11.543, 3.77], [2.428, 9.369, 6.717], [0.192, 0.411, 10.737], [2.836, 8.445, 2.168], [7.346, 3.776, 9.448], [7.667, 2.308, 6.78], [3.538, 3.003, 4.713], [9.699, 5.759, 9.727], [4.197, 0.346, 3.815], [0.537, 11.528, 7.615], [8.466, 10.233, 2.686], [9.234, 7.054, 5.564], [3.324, 5.859, 0.968], [1.308, 6.108, 3.053], [4.873, 5.528, 10.249], [6.346, 7.204, 5.961], [7.735, 3.184, 0.762]], "Y": [[9.684, 4.563, 3.237], [11.054, 2.981, 0.253], [10.887, 6.811, 0.455], [2.841, 0.124, 1.045]]}}, "structure_relaxed_by_dft": {"cubic_cell_side_angstrom": 11.566, "positions_angstrom": {"O": [[9.037, 6.031, 1.646], [3.532, 9.243, 5.515], [1.982, 10.857, 7.085], [0.582, 0.263, 9.113], [7.415, 2.565, 8.332], [1.849, 5.442, 1.65], [11.316, 3.058, 4.838], [7.224, 10.847, 1.852], [2.913, 3.761, 6.003], [6.646, 6.895, 2.213], [8.674, 6.772, 4.025], [1.847, 7.636, 3.132], [0.85, 7.993, 11.281], [6.942, 1.766, 1.073], [7.595, 4.218, 3.858], [1.187, 1.316, 0.032], [8.654, 8.626, 2.182], [11.44, 10.252, 4.502], [0.097, 1.246, 6.716], [3.067, 8.486, 7.928], [1.899, 9.639, 1.518], [4.987, 0.797, 2.36], [1.043, 5.664, 6.788], [10.597, 4.889, 10.738], [11.135, 3.71, 7.403], [5.773, 6.29, 11.308], [4.835, 3.799, 4.149], [9.128, 3.21, 1.524], [2.258, 2.785, 3.663], [7.895, 7.259, 6.42], [9.178, 2.631, 6.329], [10.075, 5.658, 5.844], [6.559, 3.185, 6.018], [4.076, 1.484, 4.937], [0.055, 10.479, 11.329], [9.685, 0.672, 4.696], [5.93, 8.255, 4.799], [4.182, 6.357, 9.065], [6.04, 5.697, 5.434], [7.523, 0.708, 6.26], [5.206, 10.785, 4.375], [3.521, 5.062, 11.119], [7.932, 3.178, 10.778], [3.291, 7.488, 0.905], [8.078, 10.304, 4.268], [1.106, 8.589, 6.139], [0.025, 3.414, 2.34], [9.874, 10.919, 2.458], [9.383, 7.1, 10.524], [11.266, 6.129, 2.893], [3.458, 6.306, 6.47], [1.924, 5.424, 4.361], [10.129, 8.304, 5.652], [6.716, 4.358, 1.213], [2.811, 11.471, 3.153], [5.784, 4.294, 9.598], [8.344, 4.996, 9.049], [10.997, 10.35, 7.125], [10.567, 6.129, 8.372], [2.611, 10.349, 10.884], [10.34, 1.259, 10.771], [0.294, 0.987, 3.261], [4.142, 8.897, 2.942], [5.517, 7.61, 7.273], [7.28, 1.164, 3.672], [4.5, 5.469, 1.925]], "Si": [[6.624, 0.748, 2.244], [2.34, 5.295, 5.919], [8.216, 7.099, 2.493], [4.025, 7.193, 7.711], [11.289, 9.372, 5.856], [8.087, 0.296, 4.799], [11.089, 5.299, 7.12], [5.965, 5.763, 1.287], [4.712, 9.242, 4.425], [1.364, 9.486, 11.445], [6.303, 4.225, 4.786], [10.796, 2.546, 6.33], [0.658, 2.553, 3.526], [10.756, 11.476, 3.715], [2.441, 9.335, 6.691], [0.122, 0.406, 10.677], [2.819, 8.443, 2.144], [7.336, 3.777, 9.412], [7.649, 2.279, 6.761], [3.532, 2.995, 4.694], [9.644, 5.781, 9.68], [4.185, 0.348, 3.785], [0.532, 11.483, 7.561], [8.448, 10.145, 2.659], [9.205, 7.023, 5.532], [3.258, 5.855, 0.958], [1.279, 6.122, 3.063], [4.852, 5.483, 10.222], [6.339, 7.18, 5.959], [7.693, 3.161, 0.801]], "Y": [[9.664, 4.523, 3.281], [10.94, 2.979, 0.238], [10.817, 6.795, 0.487], [2.804, 0.159, 0.997]]}}, "run_times": ["melt and quench on the learned potential PET-MAD-S 1.6 (with VASP's single points, to correct its pressure), 6 runs (97 to 102 atoms): 4,689 to 10,031 s each on 4 vCPUs (AMD EPYC, Intel Xeon).", "r²SCAN+rVV10 relaxation in VASP, 6 runs (97 to 102 atoms): 278 to 676 s each on 16 vCPUs (AMD EPYC).", "r²SCAN response to a field in VASP, 3 runs (97 to 102 atoms): 1,755 to 2,479 s each on 16 vCPUs (AMD EPYC).", "r²SCAN+rVV10 force constants in VASP, 3 runs (97 to 102 atoms): 431 to 699 s each on 16 vCPUs (AMD EPYC, Intel Xeon).", "r²SCAN+rVV10 elastic constants in VASP, 5 runs (97 to 102 atoms): 1,066 to 1,884 s each on 16 vCPUs (AMD EPYC, Intel Xeon).", "HSE06 levels in VASP, 3 runs (97 to 102 atoms): 194 to 211 s each on 16 vCPUs (AMD EPYC).", "r²SCAN optical spectrum in VASP, 3 runs (97 to 102 atoms): 395 to 840 s each on 16 vCPUs (AMD EPYC, Intel Xeon).", "r²SCAN response to a field in VASP (again, by damped steps, as the Born charges had missed their sum rule), 2 runs (97 to 102 atoms): 909 to 3,107 s each on 16 vCPUs (AMD EPYC, Intel Xeon)."]}